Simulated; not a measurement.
{"reaction": "YCp3(AsH3) → YCp3 + AsH3", "what": "Loss of AsH3 from (arsine)tris(cyclopentadienyl)yttrium as a neutral molecule, in the gas", "ligands": {"Cp": "cyclopentadienyl", "AsH3": "arsine"}, "about": "Each species is calculated as one uncharged molecule in vacuum, in its lowest form found, whatever its form in a real solid, liquid or vapour. Molecules are chosen to fill series, and some have never been made.", "series": ["Loss of L from YCp3L as a neutral molecule, in the gas"], "method": {"program": "The DFT code, in Gaussian basis sets, with all electrons and scalar relativity (X2C).", "structures": "Shapes, conformers and spins were searched with the learned potential OrbMol-v2. The lowest few of each spin were then relaxed in PBE0-D3(BJ), which also gave the harmonic vibrations. That used x2c-TZVPPall on C and H, and the energies' basis on other atoms.", "energies": "Single points on those structures, each with a search for lower electronic states, in x2c-TZVPPall (quadruple zeta from K on) with added diffuse functions, and with no counterpoise correction. Open shells are unrestricted, and so is a singlet where that lowers it. Each species has the spin that is lowest in ωB97M-V, which is the main method. ωB97M(2) is a double hybrid.", "CCSD(T)": "On restricted Hartree–Fock orbitals, in x2c-TZVPPall, plus MP2's change on going to x2c-QZVPPall with added diffuse functions. Hf to Hg instead have cc-pwCVTZ-PP and cc-pwCVQZ-PP, with core potentials. The valence is correlated, with any shells just under it, and the rest is frozen. It isn't extrapolated to a complete basis.", "thermal_terms": "An ideal gas at 1 bar, of rigid rotors with PBE0-D3(BJ)'s unscaled harmonic vibrations. The entropy of modes under about 100 cm⁻¹ is damped by Grimme's formula. Only one conformer counts, so entropies and free energies of floppy molecules are rough. All the methods share these terms, and the spin–orbit shift.", "charges_and_bond_orders": "Intrinsic charges and spin populations come from the DFT code's own form of intrinsic atomic orbitals, and bond orders are Wiberg–Mayer indices in similar orbitals.", "spin_orbit_coupling": "Its shift is that of self-consistent two-component PBE0, in a triple-zeta basis with spin–orbit core potentials on heavy atoms. A light degenerate radical has its first-order lowering instead, and a free F, Cl or Br atom has its hydride's shift plus that lowering (an atom's from the DFT code's built-in PBE atom)."}, "check_against_measurements": "This reaction counts as unchecked, as the check had too few cases like it. On 25 measured binding enthalpies of neutral ligands (mostly CO on transition metals, and amines and ethers on group 13), ωB97M-V is off by a mean of 13 kJ/mol (12%), and misses the marks that were set beforehand.", "check_of_the_search": "Of 139 random reactions that were searched again, with 2.5 times the effort and other random starts, 0 of 263 species and 2 of 32 saddles came out over 4 kJ/mol lower. The largest fall in a barrier was 41 kJ/mol (13%). The reaction enthalpies moved by a mean of 0.1 kJ/mol (0.04%). That leaves out 1 whose repeat hadn't ended.", "products_less_reactants": {"enthalpy_at_298_K_kJ_per_mol": {"ωB97M-V": 37.8, "PBE0-D3(BJ)": 42.0, "r²SCAN-D4": 37.5, "ωB97M(2)": 41.4, "CCSD(T)": 41.0}, "agreement": "The 5 values agree on its sign. They span 5 kJ/mol, or 12% of ωB97M-V's.", "its_parts_kJ_per_mol": {"ωB97M-V electronic energy": 44.2, "spin–orbit shift": 0.0, "PBE0-D3(BJ) zero-point energy": -6.6, "heating to 298 K": 0.1}, "PBE0-D3(BJ)_entropy_at_298_K_J_per_mol_K": 145, "ωB97M-V_Gibbs_energy_at_1_bar_kJ_per_mol": {"298 K": -6, "500 K": -36, "700 K": -66}, "D3(BJ)_dispersion's_part_of_PBE0's_value_kJ_per_mol": 23.4}, "the_broken_bond_in_PBE0-D3(BJ)": {"ligand": "AsH3", "distances_Å": {"Y–As": 2.972}, "bond_order": 0.41, "relaxed_force_constant_N_per_m": 43, "ligand's_intrinsic_charge_e": 0.18, "ligand's_Bader_charge_e": 0.03, "electronic_energy_to_part_the_unrelaxed_fragments_kJ_per_mol": 60, "their_relaxation_afterwards_kJ_per_mol": {"the rest": -10, "the ligand": -2}}, "ceilings_on_the_rate": {"method": "A rough ceiling, as no path was searched: the equilibrium constant, times the rate at which the two products would rejoin if every collision of hard spheres 5 Å across did so, and at most kT/h. A barrier to rejoining, a change of spin or the need to line up makes the real rate lower, perhaps by powers of ten. It's the forward rate alone, in the high-pressure limit, so a small molecule at a reactor's pressure can be far slower, and a surface far faster. The rates aren't checked against measurements, and an error of 10 kJ/mol changes one 8-fold at 300 °C. The methods share their entropies, whose error can be tenfold too, and isn't in the spread.", "200 °C": {"log10_of_the_rate_per_s": {"ωB97M-V": 13.0, "PBE0-D3(BJ)": 12.8, "r²SCAN-D4": 13.0, "ωB97M(2)": 12.8, "CCSD(T)": 12.9}, "spread_across_methods_in_powers_of_ten": 0.2, "at the cap that kT/h sets": ["ωB97M-V", "r²SCAN-D4"]}, "300 °C": "In every method it's at the cap that kT/h sets, 10^13.1 per s, so the energies don't limit it.", "400 °C": "In every method it's at the cap that kT/h sets, 10^13.1 per s, so the energies don't limit it."}, "species": [{"species": "YCp3(AsH3)", "name": "(arsine)tris(cyclopentadienyl)yttrium", "formula": "C15H18AsY", "spin": "singlet", "starts_relaxed": {"by the learned potential": 48, "by DFT, until clearly higher": 2}, "in_PBE0-D3(BJ)": {"bonds_to_the_centre": [{"ligand": "Cp", "count": 3, "binds": "by 5 of its 5 possible donor atoms", "distances_Å": {"Y–C": [2.67, 2.67, 2.694, 2.726, 2.728]}, "sum_of_those_bonds'_orders": 0.97, "ligand's_intrinsic_charge_e": -0.42}, {"ligand": "AsH3", "count": 1, "distances_Å": {"Y–As": 2.972}, "bond_order": 0.41, "relaxed_force_constant_N_per_m": 43, "ligand's_intrinsic_charge_e": 0.18}], "angles_degrees": {"As–Y–Cp": [96], "Cp–Y–Cp": [119]}, "centre's_charge_e": {"intrinsic": 1.07, "Bader": 1.91}, "dipole_moment_D": 2.22, "highest_filled_level_eV": -5.48, "orbital_gap_eV": 4.76, "zero_point_energy_kJ_per_mol": 725.0, "entropy_at_298_K_J_per_mol_K": 562, "strongest_harmonic_infrared_bands_[cm⁻¹,km/mol]": [[791, 415], [803, 275], [915, 79], [2230, 134], [2246, 114]], "atoms_Å": "Y 0.000 0.000 0.000; C 0.381 0.850 2.564; C 1.015 1.777 1.714; C 2.133 1.140 1.132; C 2.167 -0.185 1.590; C 1.078 -0.365 2.477; H -0.495 1.034 3.164; H 0.729 2.809 1.573; H 2.835 1.597 0.452; H 2.903 -0.931 1.332; H 0.865 -1.257 3.049; C -2.630 -0.723 0.022; C -2.497 0.116 -1.094; C -2.178 1.408 -0.634; C -2.156 1.372 0.778; C -2.420 0.057 1.186; H -2.919 -1.764 -0.002; H -2.604 -0.182 -2.125; H -2.031 2.284 -1.248; H -1.965 2.213 1.426; H -2.475 -0.298 2.204; C 0.233 0.294 -2.644; C 0.161 -1.094 -2.457; C 1.357 -1.508 -1.822; C 2.160 -0.375 -1.624; C 1.459 0.746 -2.108; H -0.516 0.913 -3.113; H -0.651 -1.738 -2.761; H 1.638 -2.527 -1.598; H 3.136 -0.364 -1.166; H 1.818 1.765 -2.118; As -0.218 -2.868 0.748; H 1.001 -3.686 1.102; H -1.034 -3.304 1.941; H -0.800 -3.886 -0.204"}}, {"species": "YCp3", "name": "tris(cyclopentadienyl)yttrium", "formula": "C15H15Y", "spin": "singlet", "starts_relaxed": {"by the learned potential": 32, "by DFT, until clearly higher": 1}, "in_PBE0-D3(BJ)": {"bonds_to_the_centre": [{"ligand": "Cp", "count": 3, "binds": "by 5 of its 5 possible donor atoms", "distances_Å": {"Y–C": [2.656, 2.656, 2.673, 2.674, 2.71]}, "sum_of_those_bonds'_orders": 0.99, "ligand's_intrinsic_charge_e": -0.42}], "angles_degrees": {"Cp–Y–Cp": [120]}, "centre's_charge_e": {"intrinsic": 1.26, "Bader": 1.95}, "dipole_moment_D": 0.0, "highest_filled_level_eV": -5.59, "orbital_gap_eV": 4.24, "zero_point_energy_kJ_per_mol": 661.1, "entropy_at_298_K_J_per_mol_K": 484, "strongest_harmonic_infrared_bands_[cm⁻¹,km/mol]": [[229, 22], [281, 79], [793, 476], [804, 174], [1041, 89]], "atoms_Å": "Y 0.000 0.000 0.000; C 0.052 1.535 2.188; C -0.805 2.228 1.315; C -0.048 2.664 0.214; C 1.295 2.279 0.428; C 1.357 1.582 1.646; H -0.228 1.089 3.132; H -1.864 2.375 1.453; H -0.419 3.237 -0.625; H 2.125 2.491 -0.228; H 2.243 1.162 2.096; C -2.144 -0.526 -1.505; C -2.591 0.342 -0.482; C -2.529 -0.355 0.735; C -2.044 -1.657 0.468; C -1.835 -1.766 -0.918; H -2.096 -0.293 -2.560; H -2.926 1.358 -0.619; H -2.809 0.028 1.704; H -1.906 -2.444 1.195; H -1.474 -2.639 -1.436; C 1.263 -2.271 -0.556; C 2.141 -1.571 0.303; C 2.639 -0.459 -0.398; C 2.040 -0.441 -1.670; C 1.200 -1.574 -1.773; H 0.740 -3.185 -0.316; H 2.419 -1.867 1.305; H 3.338 0.268 -0.017; H 2.227 0.284 -2.449; H 0.621 -1.854 -2.639"}}, {"species": "AsH3", "name": "arsine", "formula": "H3As", "smiles": "[AsH3]", "spin": "singlet"}], "run_times": ["search over shapes, conformers and spins, with the learned potential OrbMol-v2, 3 runs (4 to 35 atoms): 18 to 679 s each on 4 vCPUs (AMD EPYC).", "PBE0-D3(BJ) relaxations and vibrations, in the DFT code, 2 runs (31 to 35 atoms): 228 to 765 s each on 16 vCPUs (AMD EPYC).", "single points in four functionals, with PBE0's charges and bond orders, in the DFT code, 2 runs (31 to 35 atoms): 197 to 390 s each on 16 vCPUs (AMD EPYC).", "PBE0-D3(BJ) relaxations and vibrations, in the DFT code (4 atoms): 25 s on 4 vCPUs (AMD EPYC).", "single points in four functionals, with PBE0's charges and bond orders, in the DFT code (4 atoms): 11 s on 4 vCPUs (AMD EPYC).", "PBE0 single points without and with spin–orbit coupling, in the DFT code, 2 runs (31 to 35 atoms): 23 to 56 s each on 16 vCPUs (AMD EPYC, Intel Xeon).", "CCSD(T) in a triple-zeta basis, and MP2 in a quadruple-zeta one, in the DFT code, 2 runs (31 to 35 atoms): 110 to 132 s each on one H200.", "PBE0 single points without and with spin–orbit coupling, in the DFT code (4 atoms): 3 s on 4 vCPUs (AMD EPYC).", "CCSD(T) in a triple-zeta basis, and MP2 in a quadruple-zeta one, in the DFT code (4 atoms): 5 s on 4 vCPUs (AMD EPYC).", "PBE0-D3(BJ) single points of the two unrelaxed fragments, in the DFT code (31 atoms): 37 s on 16 vCPUs (AMD EPYC)."]}